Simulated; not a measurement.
{"formula": "Ni2Pt8Zn", "space_group": "C2/m", "property": "plasma frequency and Fermi velocity", "method": {"name": "r²SCAN", "program": "The DFT code and BoltzTraP2 26.3.1", "known_error": "In our tests on 28 metals, its plasma frequencies missed the measured ones by 13% in the median and were mostly too high, most of all in the magnets Fe and FeSn, at 1.7 and 2.6 times the measured."}, "notes": ["BoltzTraP2 interpolated the bands from 7676 irreducible k-points. The sums over the Fermi surface are at 300 K, without spin–orbit coupling. The plasma frequency is Drude's, unscreened. All electrons are taken to have one mean free path λ, which isn't calculated. Correlations that make electrons heavier are left out.", "These are the figures of the magnetic order that is given, and can change much with that order.", "The remaining notes are on the crystal's structure and ground state.", "r²SCAN can give a metal moments that are too large, or that the real one lacks, and can choose the wrong order."], "values": {"plasma_frequency_eV": 3.41, "rms_fermi_velocity_1e5_m_per_s": 2.74, "resistivity_times_mean_free_path_1e-16_ohm_m2": 14.0, "lowest_plasma_frequency_eV": 3.06, "highest_plasma_frequency_eV": 3.6, "resistivity_times_mean_free_path_along_best_axis_1e-16_ohm_m2": 11.2, "resistivity_times_mean_free_path_along_worst_axis_1e-16_ohm_m2": 19.6, "spin_polarisation_of_current_percent": 15}, "structure": {"cell": {"a": 13.877, "b": 3.886, "c": 6.126, "beta": 106.1}, "sites": [["Ni", "4i", 0.2739, 0, 0.3617], ["Pt", "4i", 0.0976, 0, 0.4571], ["Pt", "4i", 0.1809, 0, 0.9217], ["Pt", "4i", 0.3575, 0, 0.8013], ["Pt", "4i", 0.4537, 0, 0.2713], ["Zn", "2a", 0, 0, 0]], "relaxed_in": "r²SCAN", "starting_structure": "a calculated one from the Alexandria database"}, "ground_state": {"method": "r²SCAN", "program": "dft", "energy_above_hull_meV_per_atom": 30, "magnetic_order": "ferromagnetic"}, "notes_on_the_results": {"notes": ["The plasma frequency is 3.60 eV along b, 3.54 at 29° from the normal to the ab plane and 3.06 at 9° from [10−1], with a root mean square of 3.41.", "The resistivity times λ is 11.2 × 10⁻¹⁶ Ω m² along b, 13.6 at 31° from [101] and 19.6 at 13° from [10−1], with a harmonic mean of 14.0.", "The mean plasma frequency is 2.59 eV for the majority spin and 2.22 eV for the minority spin, which add in squares. In these sums the two spins have 0.36 and 0.50 states per eV and atom, with root-mean-square velocities of 3.20 and 2.34 × 10⁵ m/s. With one relaxation time, the current's spin polarisation is 15%, in favour of the majority spin."]}, "run_times": {"this_property": ["r²SCAN single point with band energies, 34 runs (11 atoms, 640 k-points, spin-polarised): from 33 s (bands at 426 k-points) to 73 s (bands at 320 k-points) on 16 vCPUs, summing to 32 min.", "BoltzTraP2, band interpolation and Boltzmann transport, 4 runs (11 atoms, 17 bands): from 5 s (128 irreducible k-points) to 45 s (2,799 irreducible k-points) on 4 vCPUs (AMD EPYC), summing to 66 s.", "BoltzTraP2, band interpolation and Boltzmann transport (11 atoms, 18 bands, 7,676 irreducible k-points): 2.9 min on 32 vCPUs (AMD EPYC).", "Together these used 10 vCPU-hours."]}}